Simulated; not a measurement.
{"material": "amorphous Hf₀.₈Ti₀.₂O₁.₄₅N₀.₃₆ on 3C-SiC", "family": "amorphous insulators on silicon, germanium and other cubic channels", "design": {"channel": "3C-SiC", "host": "Hf", "guest": "Ti", "share": 0.2, "nitrogen": 0.2}, "what": "one periodic stack of amorphous Hf₀.₈Ti₀.₂O₁.₄₅N₀.₃₆ and 3C-SiC(001), with two interfaces", "formula": "Hf24Ti6C60N14O59Si70", "method": "A stack is periodic, with two abrupt interfaces on 3C-SiC(001), and has no native oxide, interlayer, hydrogen or fixed charge. Both of the channel's faces end in Si. The insulator has just enough extra anions to take the electrons of the faces' cut bonds. The insulator was melted and quenched between the faces by the learned potential PET-MAD, with every mass set to 25 u, under restraints that keep the channel whole, its back bonds free of anions, the anions apart and the film unpolarised. Then r²SCAN relaxed it for up to about eight steps at one k-point, with the channel's inner planes held, and lined up the two sides by the potentials at their atoms. The insulator's edges are medians over 6 cells of the glass alone, which PET-MAD quenched and r²SCAN relaxed. They are from PBE0 with 1/ε∞ of exact exchange, in one snapshot of PET-MAD's zero-point and 300 K vibrations. The channel's edges are HSE06's at r²SCAN's lattice, with the valence edge raised as spin–orbit coupling raises r²SCAN's. The code is our DFT code, but for the channel's lattice and spin–orbit shift and the glass's ε∞, which are VASP's.", "check_against_measurements": {"summary": "This method failed its check, against internal photoemission from one group on 12 channels and photoemission from seven groups on silicon. Between channels, a change in the insulator's conduction edge over the channel's valence edge was 0.68 eV off (root mean square), where 0.5 was allowed and predicting no change gives 0.70. A change of insulator was 0.69 eV off for electrons, against 0.64, and 0.87 for holes, against 0.92. Without silica, both were about twice as far off as predicting no change. Against internal photoemission, the conduction edges of insulators other than silica lay 0.5 eV too low on silicon, on average, and 0.5 eV too high on germanium. Barriers for holes were 0.7 eV too high on average, and Al₂O₃'s and HfO₂'s on silicon 0.9 to 2.3 eV too high. Nine of the alloy channels weren't compared, SiGe among them. The channel's gap, which the barrier for electrons subtracts, is unchecked, as are the density, the permittivity and the bonds.", "properties": {}}, "caveats": ["The potential feels no long-range field, and it sets where the ions near the interface end up, and so the interface's dipole. Melting eight pairs again in r²SCAN moved their mean barriers by up to 0.7 eV, and the standard errors leave that out.", "A stack has a gap if r²SCAN gives it over 0.3 eV at its one k-point. The others are averaged in, and the mean is unsound if they are the majority.", "By our own rule, a cell is partly crystallised if its cations' strongest Bragg peak is over half a perfect crystal's. Glassy ones have 0.15 to 0.4 of it, and some lie between.", "The hybrid's gaps of these glasses can miss those of real films by about 2 eV either way. Silica's is 9.9 eV against a measured 8.9 (Afanas'ev and Stesmans, 2000)."], "this_stack": {"electron_barrier_ev": 1.33, "hole_barrier_ev": 0.921, "r2scan_gap_at_one_k_point_ev": 2.299}, "mean_of_all_stacks": {"electron_barrier_ev": 1.629, "hole_barrier_ev": 0.621, "percent_with_a_gap": 100.0}, "partly_crystallised": false, "strongest_bragg_peak_of_the_cations": 0.253, "mean_atom_of_the_channel_faces": {"bonds_to_insulator_anions": 2.0, "bonds_to_insulator_cations": 0.0, "bonds_along_the_face": 0.0, "share_with_under_four_bonds": 0.0}, "largest_force_left_ev_angstrom": 0.087, "quench_ps": 14.1, "structure_from_learned_potential": {"lattice_angstrom": [[8.708, 4.354, 0.0], [-4.354, 8.708, 0.0], [0.0, 0.0, 29.68]], "sites_fractional": [["Si", 0.037, 0.0093, 0.4431], ["Si", 0.3181, 0.1097, 0.4309], ["Si", 0.2007, 0.4013, 0.4382], ["Si", 0.4978, 0.5004, 0.4385], ["Si", 0.3793, 0.7963, 0.4381], ["Si", 0.6577, 0.8833, 0.4426], ["Si", 0.6043, 0.2005, 0.4395], ["Si", 0.9047, 0.2999, 0.4401], ["Si", 0.7958, 0.6014, 0.4406], ["Si", 0.0911, 0.6989, 0.4379], ["C", 0.2516, 0.2566, 0.4003], ["C", 0.3503, 0.9482, 0.3993], ["C", 0.4444, 0.6495, 0.403], ["C", 0.5536, 0.3504, 0.4034], ["C", 0.6515, 0.045, 0.4058], ["C", 0.7398, 0.7493, 0.4042], ["C", 0.8494, 0.4498, 0.4049], ["C", 0.9569, 0.1481, 0.4059], ["C", 0.0496, 0.855, 0.4039], ["C", 0.1468, 0.5501, 0.4029], ["Si", 0.1006, 0.201, 0.3659], ["Si", 0.1982, 0.8999, 0.3652], ["Si", 0.297, 0.5992, 0.3661], ["Si", 0.4039, 0.3027, 0.3655], ["Si", 0.5024, 0.9985, 0.3657], ["Si", 0.5959, 0.6988, 0.3662], ["Si", 0.7015, 0.4005, 0.3667], ["Si", 0.8031, 0.0958, 0.3686], ["Si", 0.8954, 0.8032, 0.3682], ["Si", 0.998, 0.4997, 0.3666], ["C", 0.15, 0.05, 0.3301], ["C", 0.45, 0.15, 0.3301], ["C", 0.35, 0.45, 0.3301], ["C", 0.65, 0.55, 0.3301], ["C", 0.55, 0.85, 0.3301], ["C", 0.85, 0.95, 0.3301], ["C", 0.75, 0.25, 0.3301], ["C", 0.05, 0.35, 0.3301], ["C", 0.95, 0.65, 0.3301], ["C", 0.25, 0.75, 0.3301], ["Si", 0.0, 0.0, 0.2934], ["Si", 0.3, 0.1, 0.2934], ["Si", 0.2, 0.4, 0.2934], ["Si", 0.5, 0.5, 0.2934], ["Si", 0.4, 0.8, 0.2934], ["Si", 0.7, 0.9, 0.2934], ["Si", 0.6, 0.2, 0.2934], ["Si", 0.9, 0.3, 0.2934], ["Si", 0.8, 0.6, 0.2934], ["Si", 0.1, 0.7, 0.2934], ["C", 0.25, 0.25, 0.2567], ["C", 0.35, 0.95, 0.2567], ["C", 0.45, 0.65, 0.2567], ["C", 0.55, 0.35, 0.2567], ["C", 0.65, 0.05, 0.2567], ["C", 0.75, 0.75, 0.2567], ["C", 0.85, 0.45, 0.2567], ["C", 0.95, 0.15, 0.2567], ["C", 0.05, 0.85, 0.2567], ["C", 0.15, 0.55, 0.2567], ["Si", 0.1, 0.2, 0.2201], ["Si", 0.2, 0.9, 0.2201], ["Si", 0.3, 0.6, 0.2201], ["Si", 0.4, 0.3, 0.2201], ["Si", 0.5, 1.0, 0.2201], ["Si", 0.6, 0.7, 0.2201], ["Si", 0.7, 0.4, 0.2201], ["Si", 0.8, 0.1, 0.2201], ["Si", 0.9, 0.8, 0.2201], ["Si", 1.0, 0.5, 0.2201], ["C", 0.15, 0.05, 0.1834], ["C", 0.45, 0.15, 0.1834], ["C", 0.35, 0.45, 0.1834], ["C", 0.65, 0.55, 0.1834], ["C", 0.55, 0.85, 0.1834], ["C", 0.85, 0.95, 0.1834], ["C", 0.75, 0.25, 0.1834], ["C", 0.05, 0.35, 0.1834], ["C", 0.95, 0.65, 0.1834], ["C", 0.25, 0.75, 0.1834], ["Si", 0.0, 0.0, 0.1467], ["Si", 0.3, 0.1, 0.1467], ["Si", 0.2, 0.4, 0.1467], ["Si", 0.5, 0.5, 0.1467], ["Si", 0.4, 0.8, 0.1467], ["Si", 0.7, 0.9, 0.1467], ["Si", 0.6, 0.2, 0.1467], ["Si", 0.9, 0.3, 0.1467], ["Si", 0.8, 0.6, 0.1467], ["Si", 0.1, 0.7, 0.1467], ["C", 0.25, 0.25, 0.11], ["C", 0.35, 0.95, 0.11], ["C", 0.45, 0.65, 0.11], ["C", 0.55, 0.35, 0.11], ["C", 0.65, 0.05, 0.11], ["C", 0.75, 0.75, 0.11], ["C", 0.85, 0.45, 0.11], ["C", 0.95, 0.15, 0.11], ["C", 0.05, 0.85, 0.11], ["C", 0.15, 0.55, 0.11], ["Si", 0.0974, 0.2024, 0.0723], ["Si", 0.204, 0.8992, 0.0728], ["Si", 0.3008, 0.599, 0.0739], ["Si", 0.3995, 0.3009, 0.0742], ["Si", 0.4951, 0.9993, 0.072], ["Si", 0.597, 0.7008, 0.0731], ["Si", 0.7052, 0.3992, 0.0722], ["Si", 0.8012, 0.1019, 0.073], ["Si", 0.8997, 0.8013, 0.0748], ["Si", 0.9954, 0.4991, 0.0718], ["C", 0.1524, 0.0502, 0.0365], ["C", 0.4477, 0.154, 0.0362], ["C", 0.3509, 0.4487, 0.0373], ["C", 0.6531, 0.5504, 0.037], ["C", 0.5399, 0.8487, 0.0332], ["C", 0.8482, 0.9493, 0.0381], ["C", 0.7552, 0.2497, 0.0323], ["C", 0.0424, 0.3516, 0.0321], ["C", 0.9478, 0.6549, 0.0376], ["C", 0.252, 0.7461, 0.0364], ["Si", 0.0043, 0.9833, 0.003], ["Si", 0.2911, 0.1285, 0.9999], ["Si", 0.1958, 0.4165, 0.9995], ["Si", 0.5076, 0.4841, 0.0026], ["Si", 0.3978, 0.7634, 0.9943], ["Si", 0.6941, 0.9105, 0.002], ["Si", 0.5995, 0.1967, 0.0005], ["Si", 0.9077, 0.271, 0.9886], ["Si", 0.792, 0.6315, 0.0018], ["Si", 0.0994, 0.6969, 0.0016], ["O", 0.055, 0.3477, 0.4645], ["O", 0.8738, 0.0109, 0.6716], ["N", 0.1331, 0.7064, 0.79], ["Hf", 0.2822, 0.0776, 0.8938], ["Ti", 0.5222, 0.2416, 0.6456], ["Hf", 0.3993, 0.0222, 0.5183], ["O", 0.2466, 0.0945, 0.5567], ["O", 0.3483, 0.4516, 0.4636], ["O", 0.8325, 0.9386, 0.8617], ["O", 0.3644, 0.1967, 0.7406], ["O", 0.9666, 0.1366, 0.5891], ["N", 0.4516, 0.156, 0.4656], ["O", 0.4598, 0.5495, 0.7634], ["O", 0.596, 0.1197, 0.7748], ["N", 0.316, 0.6358, 0.6361], ["O", 0.3796, 0.6395, 0.8601], ["Hf", 0.9201, 0.8053, 0.5233], ["Hf", 0.8552, 0.51, 0.8973], ["O", 0.8349, 0.5337, 0.9623], ["O", 0.0185, 0.6423, 0.8873], ["O", 0.4184, 0.8593, 0.563], ["Hf", 0.7545, 0.4745, 0.7031], ["N", 0.5575, 0.3805, 0.6937], ["Hf", 0.4018, 0.8679, 0.6334], ["O", 0.926, 0.3689, 0.854], ["Hf", 0.515, 0.3265, 0.7636], ["Ti", 0.1131, 0.0152, 0.5863], ["O", 0.0663, 0.0785, 0.7322], ["Hf", 0.6299, 0.8365, 0.5488], ["O", 0.255, 0.4623, 0.7021], ["Ti", 0.2347, 0.4527, 0.633], ["O", 0.8393, 0.3658, 0.555], ["O", 0.8404, 0.4276, 0.644], ["O", 0.928, 0.8816, 0.7737], ["Hf", 0.6285, 0.0145, 0.8369], ["O", 0.1939, 0.0541, 0.4636], ["Ti", 0.882, 0.514, 0.588], ["O", 0.467, 0.6176, 0.9731], ["O", 0.1949, 0.9269, 0.6352], ["Hf", 0.894, 0.1587, 0.8757], ["O", 0.5865, 0.0596, 0.5396], ["O", 0.0792, 0.836, 0.5662], ["Hf", 0.8445, 0.0557, 0.7458], ["O", 0.8027, 0.6415, 0.8368], ["O", 0.3272, 0.7981, 0.9459], ["Hf", 0.8956, 0.2124, 0.6506], ["Hf", 0.1191, 0.8686, 0.7441], ["O", 0.7562, 0.2422, 0.4681], ["O", 0.7036, 0.4343, 0.7751], ["Hf", 0.588, 0.5852, 0.8251], ["O", 0.6595, 0.6495, 0.6898], ["O", 0.6081, 0.8266, 0.6185], ["O", 0.3708, 0.2591, 0.8947], ["O", 0.7807, 0.6705, 0.5534], ["Hf", 0.3473, 0.8192, 0.8231], ["O", 0.4393, 0.8024, 0.6976], ["N", 0.8587, 0.1561, 0.8052], ["O", 0.803, 0.9417, 0.5661], ["O", 0.6475, 0.0527, 0.9741], ["O", 0.894, 0.7159, 0.6365], ["O", 0.9701, 0.9859, 0.4918], ["O", 0.329, 0.0386, 0.9572], ["N", 0.5018, 0.8548, 0.4742], ["Hf", 0.48, 0.9977, 0.7276], ["Hf", 0.8994, 0.3532, 0.7884], ["O", 0.0895, 0.1156, 0.8771], ["O", 0.3785, 0.3353, 0.6172], ["O", 0.2391, 0.2723, 0.9748], ["Hf", 0.9587, 0.783, 0.8379], ["O", 0.5599, 0.7891, 0.8115], ["O", 0.2342, 0.7511, 0.4644], ["N", 0.1571, 0.5618, 0.9676], ["Hf", 0.4442, 0.5895, 0.6968], ["Hf", 0.7531, 0.834, 0.6643], ["O", 0.4975, 0.3803, 0.828], ["O", 0.9578, 0.1122, 0.9717], ["O", 0.7432, 0.7735, 0.9742], ["N", 0.1089, 0.7151, 0.7], ["O", 0.1801, 0.8433, 0.8681], ["Ti", 0.1094, 0.5743, 0.7435], ["O", 0.9229, 0.5312, 0.7398], ["O", 0.7453, 0.8664, 0.4885], ["O", 0.1012, 0.2784, 0.6587], ["Hf", 0.7701, 0.1586, 0.5577], ["O", 0.6454, 0.4951, 0.8866], ["N", 0.4585, 0.0606, 0.6623], ["Ti", 0.5438, 0.3176, 0.8872], ["O", 0.6443, 0.5506, 0.4649], ["O", 0.6822, 0.9293, 0.7232], ["Hf", 0.102, 0.7194, 0.6299], ["O", 0.5531, 0.3416, 0.971], ["O", 0.8461, 0.261, 0.7176], ["Hf", 0.2272, 0.6709, 0.9065], ["O", 0.8838, 0.3104, 0.9343], ["N", 0.4253, 0.9916, 0.852], ["O", 0.1022, 0.3668, 0.7696], ["N", 0.0748, 0.5253, 0.5995], ["O", 0.0498, 0.8421, 0.975], ["N", 0.6628, 0.1755, 0.8784], ["Hf", 0.1766, 0.2502, 0.7214], ["N", 0.6962, 0.202, 0.6179], ["O", 0.313, 0.9232, 0.7632], ["N", 0.9452, 0.6611, 0.4696]]}, "structure_after_r2scan": {"lattice_angstrom": [[8.708, 4.354, 0.0], [-4.354, 8.708, 0.0], [0.0, 0.0, 29.68]], "sites_fractional": [["Si", 0.0338, 0.0093, 0.4432], ["Si", 0.3165, 0.1092, 0.4334], ["Si", 0.2024, 0.4011, 0.4384], ["Si", 0.499, 0.4999, 0.4388], ["Si", 0.3816, 0.796, 0.4381], ["Si", 0.6643, 0.8779, 0.4443], ["Si", 0.6059, 0.1996, 0.4403], ["Si", 0.9063, 0.3005, 0.4401], ["Si", 0.7982, 0.6001, 0.4409], ["Si", 0.0947, 0.6972, 0.4372], ["C", 0.2532, 0.2555, 0.4011], ["C", 0.3501, 0.949, 0.4004], ["C", 0.446, 0.6491, 0.4031], ["C", 0.5542, 0.3495, 0.4038], ["C", 0.6543, 0.0428, 0.4071], ["C", 0.7423, 0.7479, 0.4042], ["C", 0.8503, 0.4491, 0.4047], ["C", 0.9569, 0.1481, 0.4059], ["C", 0.0502, 0.8547, 0.4041], ["C", 0.1492, 0.549, 0.4025], ["Si", 0.1017, 0.2008, 0.3664], ["Si", 0.199, 0.9007, 0.3657], ["Si", 0.2985, 0.5992, 0.3661], ["Si", 0.404, 0.3022, 0.3659], ["Si", 0.5028, 0.998, 0.3666], ["Si", 0.5973, 0.6988, 0.3664], ["Si", 0.7018, 0.4003, 0.367], ["Si", 0.8033, 0.0958, 0.3689], ["Si", 0.8966, 0.8029, 0.3682], ["Si", 0.9989, 0.4994, 0.3668], ["C", 0.15, 0.05, 0.3301], ["C", 0.45, 0.15, 0.3301], ["C", 0.35, 0.45, 0.3301], ["C", 0.65, 0.55, 0.3301], ["C", 0.55, 0.85, 0.3301], ["C", 0.85, 0.95, 0.3301], ["C", 0.75, 0.25, 0.3301], ["C", 0.05, 0.35, 0.3301], ["C", 0.95, 0.65, 0.3301], ["C", 0.25, 0.75, 0.3301], ["Si", 0.0, 0.0, 0.2934], ["Si", 0.3, 0.1, 0.2934], ["Si", 0.2, 0.4, 0.2934], ["Si", 0.5, 0.5, 0.2934], ["Si", 0.4, 0.8, 0.2934], ["Si", 0.7, 0.9, 0.2934], ["Si", 0.6, 0.2, 0.2934], ["Si", 0.9, 0.3, 0.2934], ["Si", 0.8, 0.6, 0.2934], ["Si", 0.1, 0.7, 0.2934], ["C", 0.25, 0.25, 0.2567], ["C", 0.35, 0.95, 0.2567], ["C", 0.45, 0.65, 0.2567], ["C", 0.55, 0.35, 0.2567], ["C", 0.65, 0.05, 0.2567], ["C", 0.75, 0.75, 0.2567], ["C", 0.85, 0.45, 0.2567], ["C", 0.95, 0.15, 0.2567], ["C", 0.05, 0.85, 0.2567], ["C", 0.15, 0.55, 0.2567], ["Si", 0.1, 0.2, 0.2201], ["Si", 0.2, 0.9, 0.2201], ["Si", 0.3, 0.6, 0.2201], ["Si", 0.4, 0.3, 0.2201], ["Si", 0.5, 1.0, 0.2201], ["Si", 0.6, 0.7, 0.2201], ["Si", 0.7, 0.4, 0.2201], ["Si", 0.8, 0.1, 0.2201], ["Si", 0.9, 0.8, 0.2201], ["Si", 1.0, 0.5, 0.2201], ["C", 0.15, 0.05, 0.1834], ["C", 0.45, 0.15, 0.1834], ["C", 0.35, 0.45, 0.1834], ["C", 0.65, 0.55, 0.1834], ["C", 0.55, 0.85, 0.1834], ["C", 0.85, 0.95, 0.1834], ["C", 0.75, 0.25, 0.1834], ["C", 0.05, 0.35, 0.1834], ["C", 0.95, 0.65, 0.1834], ["C", 0.25, 0.75, 0.1834], ["Si", 0.0, 0.0, 0.1467], ["Si", 0.3, 0.1, 0.1467], ["Si", 0.2, 0.4, 0.1467], ["Si", 0.5, 0.5, 0.1467], ["Si", 0.4, 0.8, 0.1467], ["Si", 0.7, 0.9, 0.1467], ["Si", 0.6, 0.2, 0.1467], ["Si", 0.9, 0.3, 0.1467], ["Si", 0.8, 0.6, 0.1467], ["Si", 0.1, 0.7, 0.1467], ["C", 0.25, 0.25, 0.11], ["C", 0.35, 0.95, 0.11], ["C", 0.45, 0.65, 0.11], ["C", 0.55, 0.35, 0.11], ["C", 0.65, 0.05, 0.11], ["C", 0.75, 0.75, 0.11], ["C", 0.85, 0.45, 0.11], ["C", 0.95, 0.15, 0.11], ["C", 0.05, 0.85, 0.11], ["C", 0.15, 0.55, 0.11], ["Si", 0.0976, 0.2016, 0.0729], ["Si", 0.2039, 0.8993, 0.0731], ["Si", 0.3012, 0.6, 0.0736], ["Si", 0.3998, 0.3022, 0.0749], ["Si", 0.4954, 0.9998, 0.0726], ["Si", 0.5967, 0.7009, 0.0727], ["Si", 0.705, 0.4, 0.0722], ["Si", 0.8014, 0.1013, 0.0734], ["Si", 0.8997, 0.8001, 0.075], ["Si", 0.9955, 0.4986, 0.072], ["C", 0.152, 0.0503, 0.0377], ["C", 0.4492, 0.1562, 0.0385], ["C", 0.3516, 0.4489, 0.0379], ["C", 0.6529, 0.5507, 0.0364], ["C", 0.5392, 0.8497, 0.0336], ["C", 0.8486, 0.9484, 0.0391], ["C", 0.7558, 0.25, 0.0335], ["C", 0.0431, 0.3495, 0.0331], ["C", 0.9473, 0.6535, 0.0377], ["C", 0.2521, 0.7482, 0.0361], ["Si", 0.0048, 0.9819, 0.0045], ["Si", 0.2943, 0.1274, 0.0029], ["Si", 0.1975, 0.4119, 0.0009], ["Si", 0.5058, 0.4866, 0.0026], ["Si", 0.3959, 0.7715, 0.9937], ["Si", 0.6944, 0.911, 0.0033], ["Si", 0.5991, 0.1978, 0.0024], ["Si", 0.909, 0.2681, 0.9913], ["Si", 0.7928, 0.6308, 0.0012], ["Si", 0.0993, 0.6955, 0.0021], ["O", 0.0562, 0.349, 0.4645], ["O", 0.8969, 0.9847, 0.6738], ["N", 0.1626, 0.6733, 0.7898], ["Hf", 0.2992, 0.0086, 0.901], ["Ti", 0.5515, 0.2154, 0.6474], ["Hf", 0.4297, 0.0124, 0.5193], ["O", 0.2707, 0.0737, 0.5579], ["O", 0.3498, 0.4515, 0.464], ["O", 0.8502, 0.9062, 0.8629], ["O", 0.3901, 0.1649, 0.7417], ["O", 0.9909, 0.1108, 0.5906], ["N", 0.4545, 0.1532, 0.4672], ["O", 0.4809, 0.5149, 0.7645], ["O", 0.6193, 0.0883, 0.7793], ["N", 0.3454, 0.6084, 0.6368], ["O", 0.3903, 0.6038, 0.8641], ["Hf", 0.9379, 0.7963, 0.5233], ["Hf", 0.8696, 0.4877, 0.898], ["O", 0.8382, 0.5403, 0.9601], ["O", 0.0378, 0.6168, 0.8873], ["O", 0.4477, 0.8486, 0.5671], ["Hf", 0.784, 0.4442, 0.7055], ["N", 0.5861, 0.3501, 0.6963], ["Hf", 0.4319, 0.8452, 0.6364], ["O", 0.9558, 0.3421, 0.8571], ["Hf", 0.5399, 0.2903, 0.7657], ["Ti", 0.1426, 0.9965, 0.5896], ["O", 0.0962, 0.0486, 0.7339], ["Hf", 0.6531, 0.8132, 0.5525], ["O", 0.2819, 0.4315, 0.7017], ["Ti", 0.266, 0.4303, 0.6331], ["O", 0.8691, 0.3462, 0.5573], ["O", 0.8685, 0.4034, 0.6463], ["O", 0.9601, 0.854, 0.7755], ["Hf", 0.6514, 0.981, 0.8417], ["O", 0.1873, 0.0564, 0.4641], ["Ti", 0.9095, 0.4935, 0.5904], ["O", 0.4608, 0.6205, 0.9732], ["O", 0.2244, 0.9021, 0.638], ["Hf", 0.9197, 0.1371, 0.8785], ["O", 0.6138, 0.0494, 0.5391], ["O", 0.0962, 0.8221, 0.5681], ["Hf", 0.8764, 0.0291, 0.7484], ["O", 0.8261, 0.6109, 0.8365], ["O", 0.3256, 0.8003, 0.9429], ["Hf", 0.9199, 0.1853, 0.6521], ["Hf", 0.1507, 0.8398, 0.7456], ["O", 0.7588, 0.2442, 0.4682], ["O", 0.7278, 0.4019, 0.7784], ["Hf", 0.6164, 0.5463, 0.8243], ["O", 0.6871, 0.6192, 0.6936], ["O", 0.6368, 0.7949, 0.622], ["O", 0.3968, 0.1963, 0.8968], ["O", 0.809, 0.6542, 0.556], ["Hf", 0.3768, 0.7781, 0.8243], ["O", 0.468, 0.7728, 0.7005], ["N", 0.8955, 0.1307, 0.8077], ["O", 0.8209, 0.9225, 0.5679], ["O", 0.648, 0.054, 0.9765], ["O", 0.9227, 0.6913, 0.64], ["O", 0.9626, 0.9835, 0.4918], ["O", 0.347, 0.0243, 0.9659], ["N", 0.506, 0.8518, 0.4741], ["Hf", 0.51, 0.9651, 0.7313], ["Hf", 0.9296, 0.3283, 0.7915], ["O", 0.1092, 0.0771, 0.8872], ["O", 0.4082, 0.3075, 0.6193], ["O", 0.2437, 0.268, 0.9762], ["Hf", 0.9784, 0.7571, 0.8384], ["O", 0.582, 0.7473, 0.8115], ["O", 0.2367, 0.7491, 0.4647], ["N", 0.1597, 0.5578, 0.9699], ["Hf", 0.4732, 0.5588, 0.6985], ["Hf", 0.7792, 0.8044, 0.6684], ["O", 0.5107, 0.3456, 0.8291], ["O", 0.9567, 0.1098, 0.9735], ["O", 0.7422, 0.7748, 0.9755], ["N", 0.1408, 0.6876, 0.7009], ["O", 0.1975, 0.8176, 0.8669], ["Ti", 0.1375, 0.5439, 0.7442], ["O", 0.9482, 0.5057, 0.7427], ["O", 0.7507, 0.8413, 0.4903], ["O", 0.1253, 0.2427, 0.6599], ["Hf", 0.7985, 0.1395, 0.5574], ["O", 0.6635, 0.4619, 0.8858], ["N", 0.4935, 0.0317, 0.6662], ["Ti", 0.5557, 0.2795, 0.8877], ["O", 0.6453, 0.5498, 0.4654], ["O", 0.7133, 0.8987, 0.7282], ["Hf", 0.129, 0.6981, 0.6313], ["O", 0.5524, 0.3414, 0.9728], ["O", 0.8731, 0.2333, 0.7198], ["Hf", 0.239, 0.6458, 0.9074], ["O", 0.8905, 0.3071, 0.9372], ["N", 0.4546, 0.9393, 0.8587], ["O", 0.1296, 0.3382, 0.77], ["N", 0.1016, 0.5028, 0.6021], ["O", 0.0506, 0.842, 0.9763], ["N", 0.688, 0.1464, 0.8803], ["Hf", 0.204, 0.2213, 0.7218], ["N", 0.7231, 0.1796, 0.6184], ["O", 0.3415, 0.8942, 0.7666], ["N", 0.9508, 0.6563, 0.469]]}, "definitions": "The barrier for holes is the channel's valence edge less the insulator's, and that for electrons is the insulator's conduction edge less the channel's. By our own rule, the glass's valence edge passes over one filled level for every 20 anions, which in oxides usually puts it 0.2 to 0.7 eV under the highest, and with nitrogen can put it further. Its conduction edge passes over up to as many empty levels that are spread over fewer than ten atoms.", "run_times": ["r²SCAN and HSE06 on the channel's crystal in our DFT code (8 atoms): 9 s on 16 vCPUs (AMD EPYC).", "melt, quench and vibrations of the glass with PET-MAD, 6 runs (99 atoms): 696 to 803 s each on 4 vCPUs (Intel Xeon).", "r²SCAN relaxation of the glass in our DFT code, 6 runs (99 atoms): 232 to 465 s each on 16 vCPUs (AMD EPYC, Intel Xeon).", "levels of the glass in our DFT code, once with HSE06 and twice with dielectric-dependent PBE0, 6 runs (99 atoms): 440 to 989 s each on 16 vCPUs (AMD EPYC, Intel Xeon).", "melt and quench of the insulator on the channel with PET-MAD, 10 runs (233 atoms): 725 to 1,507 s each on 16 vCPUs (AMD EPYC, Intel Xeon).", "r²SCAN relaxation of the stack in our DFT code, 10 runs (233 atoms): 104 to 353 s each on 16 vCPUs (AMD EPYC, Intel Xeon)."]}